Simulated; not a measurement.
{"material": "amorphous Nb₀.₆Ta₀.₄O₁.₈₂N₀.₄₅ on InAs", "family": "amorphous insulators on silicon, germanium and other cubic channels", "design": {"channel": "InAs", "host": "Nb", "guest": "Ta", "share": 0.4, "nitrogen": 0.2}, "what": "one cell of amorphous Nb₀.₆Ta₀.₄O₁.₈₂N₀.₄₅", "formula": "Nb18Ta12N14O54", "method": "Quenched from the melt with the learned potential PET-MAD, which also gave the vibrations, and relaxed with its cell in r²SCAN (our DFT code). The gap with vibrations is from one snapshot, so its difference from the gap at rest is noisy. A gap is at Γ. It passes over one filled level for every 20 anions, and up to as many empty ones that are spread over fewer than ten atoms. The optical permittivity is from r²SCAN in VASP.", "check_against_measurements": {"summary": "This method failed its check, against internal photoemission from one group on 12 channels and photoemission from seven groups on silicon. Between channels, a change in the insulator's conduction edge over the channel's valence edge was 0.68 eV off (root mean square), where 0.5 was allowed and predicting no change gives 0.70. A change of insulator was 0.69 eV off for electrons, against 0.64, and 0.87 for holes, against 0.92. Without silica, both were about twice as far off as predicting no change. Against internal photoemission, the conduction edges of insulators other than silica lay 0.5 eV too low on silicon, on average, and 0.5 eV too high on germanium. Barriers for holes were 0.7 eV too high on average, and Al₂O₃'s and HfO₂'s on silicon 0.9 to 2.3 eV too high. Nine of the alloy channels weren't compared, SiGe among them. The channel's gap, which the barrier for electrons subtracts, is unchecked, as are the density, the permittivity and the bonds.", "properties": {}}, "caveats": ["By our own rule, a cell is partly crystallised if its cations' strongest Bragg peak is over half a perfect crystal's. Glassy ones have 0.15 to 0.4 of it, and some lie between.", "The hybrid's gaps of these glasses can miss those of real films by about 2 eV either way. Silica's is 9.9 eV against a measured 8.9 (Afanas'ev and Stesmans, 2000)."], "quench_ps": 14.1, "partly_crystallised": false, "gap_ev": {"r2scan": 2.685, "hse06": 3.51, "dielectric_dependent_pbe0": 4.022, "dielectric_dependent_pbe0_with_vibrations": 3.988}, "cations": {"Nb": {"anions_around": 5.556, "median_bond_angstrom": 1.992}, "Ta": {"anions_around": 5.75, "median_bond_angstrom": 2.007}}, "largest_force_left_ev_angstrom": 0.04, "structure_from_learned_potential": {"lattice_angstrom": [[11.78, 0.0, 0.0], [0.0, 11.78, 0.0], [0.0, 0.0, 11.78]], "sites_fractional": [["O", 0.5041, 0.5113, 0.5209], ["O", 0.2299, 0.0173, 0.1592], ["O", 0.842, 0.7583, 0.6456], ["N", 0.7034, 0.5877, 0.65], ["Nb", 0.8661, 0.6952, 0.426], ["O", 0.8223, 0.1711, 0.3022], ["O", 0.351, 0.5934, 0.0123], ["Nb", 0.1772, 0.4023, 0.174], ["Ta", 0.9893, 0.3507, 0.7866], ["O", 0.5001, 0.9166, 0.7307], ["O", 0.2895, 0.357, 0.2959], ["Nb", 0.5518, 0.5211, 0.6853], ["O", 0.0436, 0.9896, 0.6168], ["O", 0.1399, 0.6612, 0.9272], ["O", 0.4858, 0.3605, 0.6726], ["Nb", 0.2087, 0.5832, 0.7649], ["O", 0.6018, 0.1469, 0.7447], ["O", 0.9352, 0.8919, 0.998], ["Nb", 0.292, 0.3071, 0.8932], ["O", 0.1427, 0.8851, 0.3656], ["N", 0.8915, 0.9306, 0.2551], ["O", 0.7543, 0.7898, 0.0748], ["Ta", 0.9686, 0.1873, 0.2055], ["N", 0.0592, 0.3142, 0.2288], ["Ta", 0.2757, 0.7501, 0.9701], ["Nb", 0.2144, 0.8738, 0.2244], ["Ta", 0.9237, 0.0294, 0.9265], ["N", 0.0255, 0.1087, 0.0637], ["Nb", 0.3686, 0.4049, 0.4236], ["O", 0.4374, 0.8035, 0.9529], ["O", 0.215, 0.6008, 0.62], ["O", 0.2832, 0.4484, 0.8083], ["O", 0.4115, 0.5529, 0.3453], ["Nb", 1.0, 0.5521, 0.9502], ["Ta", 0.0941, 0.1162, 0.7], ["Ta", 0.7451, 0.0633, 0.3842], ["O", 0.9164, 0.575, 0.5214], ["N", 0.4355, 0.0979, 0.5733], ["Nb", 0.5169, 0.8744, 0.3564], ["N", 0.913, 0.4052, 0.9273], ["O", 0.2774, 0.365, 0.5449], ["Ta", 0.7512, 0.6939, 0.9444], ["Ta", 0.4969, 0.5197, 0.9712], ["Nb", 0.3763, 0.6188, 0.1923], ["Ta", 0.172, 0.0504, 0.0095], ["O", 0.0416, 0.1031, 0.3289], ["O", 0.9103, 0.6609, 0.0304], ["O", 0.2105, 0.8958, 0.9669], ["O", 0.645, 0.4192, 0.7809], ["O", 0.2792, 0.1495, 0.9601], ["O", 0.3061, 0.7219, 0.8078], ["N", 0.6965, 0.7162, 0.4542], ["N", 0.4577, 0.3653, 0.9355], ["O", 0.457, 0.285, 0.459], ["O", 0.8655, 0.4082, 0.6884], ["Ta", 0.9075, 0.8006, 0.1495], ["Nb", 0.5566, 0.2906, 0.8182], ["O", 0.0793, 0.8169, 0.1576], ["O", 0.9571, 0.8193, 0.4816], ["Ta", 0.8875, 0.9173, 0.6223], ["O", 0.6542, 0.1108, 0.5012], ["N", 0.3132, 0.7643, 0.1473], ["N", 0.6589, 0.7654, 0.8255], ["O", 0.797, 0.0948, 0.9901], ["O", 0.6579, 0.5731, 0.9803], ["O", 0.7166, 0.9245, 0.632], ["O", 0.6351, 0.9697, 0.3023], ["O", 0.1405, 0.2818, 0.8263], ["O", 0.6661, 0.5061, 0.3329], ["O", 0.8867, 0.975, 0.7733], ["O", 0.2506, 0.345, 0.0468], ["O", 0.3894, 0.2227, 0.7848], ["O", 0.9184, 0.2019, 0.8536], ["N", 0.8631, 0.0096, 0.4826], ["O", 0.5142, 0.7242, 0.2921], ["O", 0.5042, 0.5367, 0.1369], ["Nb", 0.8209, 0.2668, 0.9732], ["Nb", 0.5649, 0.0359, 0.6327], ["O", 0.6679, 0.2769, 0.941], ["N", 0.0526, 0.5093, 0.7849], ["O", 0.2341, 0.554, 0.2162], ["N", 0.4887, 0.5904, 0.8197], ["Nb", 0.4974, 0.7736, 0.8094], ["O", 0.5203, 0.701, 0.641], ["Nb", 0.8583, 0.5641, 0.6766], ["Nb", 0.9908, 0.9585, 0.374], ["O", 0.3753, 0.9163, 0.3194], ["Nb", 0.375, 0.2385, 0.6121], ["N", 0.8944, 0.6897, 0.2744], ["O", 0.0044, 0.2349, 0.6562], ["O", 0.0908, 0.0489, 0.8523], ["O", 0.5432, 0.8812, 0.5116], ["Nb", 0.577, 0.5988, 0.3988], ["O", 0.0771, 0.4913, 0.0705], ["O", 0.8517, 0.2797, 0.1239], ["O", 0.2309, 0.1558, 0.6391], ["Ta", 0.6686, 0.7641, 0.6143], ["O", 0.8604, 0.6265, 0.8335]]}, "structure_after_r2scan": {"lattice_angstrom": [[11.856, -0.236, 0.048], [-0.236, 11.924, -0.399], [0.048, -0.399, 11.352]], "sites_fractional": [["O", 0.4886, 0.4888, 0.521], ["O", 0.2349, 0.0369, 0.1706], ["O", 0.837, 0.7545, 0.6361], ["N", 0.6965, 0.5609, 0.6175], ["Nb", 0.8566, 0.7008, 0.4103], ["O", 0.827, 0.1702, 0.3084], ["O", 0.3564, 0.6048, 0.0164], ["Nb", 0.169, 0.4144, 0.1807], ["Ta", 0.983, 0.3425, 0.7806], ["O", 0.5259, 0.8917, 0.7236], ["O", 0.2952, 0.3625, 0.2707], ["Nb", 0.5543, 0.5044, 0.6804], ["O", 0.0506, 0.982, 0.6238], ["O", 0.1489, 0.6636, 0.9338], ["O", 0.4999, 0.3386, 0.6616], ["Nb", 0.2129, 0.5741, 0.7758], ["O", 0.603, 0.1407, 0.7546], ["O", 0.9491, 0.9056, 0.0089], ["Nb", 0.2908, 0.311, 0.8853], ["O", 0.1637, 0.9212, 0.3946], ["N", 0.8584, 0.9297, 0.27], ["O", 0.754, 0.8002, 0.0626], ["Ta", 0.9708, 0.2011, 0.2153], ["N", 0.0621, 0.3266, 0.2569], ["Ta", 0.2794, 0.7585, 0.9802], ["Nb", 0.2289, 0.9024, 0.2444], ["Ta", 0.9305, 0.0352, 0.9332], ["N", 0.0357, 0.1243, 0.0717], ["Nb", 0.3715, 0.3947, 0.4146], ["O", 0.4457, 0.8108, 0.9583], ["O", 0.181, 0.5967, 0.6332], ["O", 0.2914, 0.4377, 0.7887], ["O", 0.4029, 0.5569, 0.356], ["Nb", 0.9913, 0.5432, 0.9594], ["Ta", 0.1033, 0.1222, 0.6991], ["Ta", 0.7652, 0.045, 0.3716], ["O", 0.9069, 0.577, 0.4915], ["N", 0.4425, 0.082, 0.5734], ["Nb", 0.5173, 0.8794, 0.3515], ["N", 0.8947, 0.4053, 0.9214], ["O", 0.2799, 0.361, 0.5345], ["Ta", 0.7548, 0.6905, 0.9325], ["Ta", 0.4974, 0.5225, 0.9752], ["Nb", 0.3705, 0.6261, 0.2034], ["Ta", 0.1775, 0.0591, 0.014], ["O", 0.0362, 0.0983, 0.3245], ["O", 0.913, 0.6769, 0.0136], ["O", 0.2167, 0.9001, 0.9774], ["O", 0.6414, 0.4171, 0.7908], ["O", 0.281, 0.1622, 0.9684], ["O", 0.3158, 0.7181, 0.8068], ["N", 0.6948, 0.7239, 0.4498], ["N", 0.4524, 0.3671, 0.9403], ["O", 0.4478, 0.2646, 0.4372], ["O", 0.889, 0.4114, 0.6696], ["Ta", 0.8981, 0.8138, 0.1494], ["Nb", 0.5534, 0.2864, 0.8218], ["O", 0.0617, 0.8624, 0.2085], ["O", 0.9641, 0.819, 0.4734], ["Ta", 0.8963, 0.9152, 0.6172], ["O", 0.6634, 0.087, 0.5005], ["N", 0.2977, 0.7705, 0.1602], ["N", 0.6631, 0.7476, 0.8101], ["O", 0.8021, 0.0977, 0.0018], ["O", 0.6561, 0.5794, 0.9835], ["O", 0.726, 0.9277, 0.6331], ["O", 0.6325, 0.9654, 0.2893], ["O", 0.1396, 0.2668, 0.8117], ["O", 0.6439, 0.5113, 0.3375], ["O", 0.8898, 0.9681, 0.7812], ["O", 0.2267, 0.3661, 0.0314], ["O", 0.387, 0.2188, 0.7778], ["O", 0.9211, 0.2012, 0.8606], ["N", 0.8784, 0.0124, 0.4866], ["O", 0.501, 0.7249, 0.2975], ["O", 0.4931, 0.5371, 0.1453], ["Nb", 0.8149, 0.2652, 0.9824], ["Nb", 0.5766, 0.0304, 0.628], ["O", 0.6628, 0.276, 0.9506], ["N", 0.0708, 0.4834, 0.8152], ["O", 0.227, 0.5642, 0.2315], ["N", 0.4883, 0.5864, 0.8166], ["Nb", 0.4904, 0.7616, 0.8079], ["O", 0.5242, 0.6841, 0.621], ["Nb", 0.8492, 0.5596, 0.6482], ["Nb", 0.0037, 0.9539, 0.3688], ["O", 0.379, 0.9349, 0.3231], ["Nb", 0.3816, 0.2218, 0.592], ["N", 0.8837, 0.6893, 0.2527], ["O", 0.9976, 0.2158, 0.6492], ["O", 0.0955, 0.0496, 0.8558], ["O", 0.5464, 0.879, 0.5085], ["Nb", 0.5649, 0.6037, 0.4186], ["O", 0.0551, 0.4998, 0.0924], ["O", 0.8589, 0.2914, 0.1349], ["O", 0.2308, 0.1509, 0.6112], ["Ta", 0.6676, 0.7731, 0.6243], ["O", 0.8587, 0.615, 0.813]]}, "run_times": ["r²SCAN and HSE06 on the channel's crystal in our DFT code (8 atoms): 52 s on 16 vCPUs (AMD EPYC).", "melt, quench and vibrations of the glass with PET-MAD, 6 runs (98 atoms): 921 to 2,043 s each on 4 vCPUs (AMD EPYC, Intel Xeon).", "r²SCAN relaxation of the glass in our DFT code, 6 runs (98 atoms): 343 to 698 s each on 16 vCPUs (AMD EPYC, Intel Xeon).", "levels of the glass in our DFT code, once with HSE06 and twice with dielectric-dependent PBE0, 6 runs (98 atoms): 243 to 594 s each on 16 vCPUs (AMD EPYC, Intel Xeon).", "melt and quench of the insulator on the channel with PET-MAD, 10 runs (246 atoms): 672 to 1,440 s each on 16 vCPUs (AMD EPYC, Intel Xeon).", "r²SCAN relaxation of the stack in our DFT code, 10 runs (246 atoms): 361 to 1,304 s each on 16 vCPUs (AMD EPYC, Intel Xeon)."]}